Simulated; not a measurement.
{"formula": "ZrOF2", "space_group": "Pca2_1", "property": "Seebeck coefficient against doping and temperature", "of": {"carriers": "electrons"}, "method": {"name": "Boltzmann equation at a constant relaxation time, on HSE06's bands with spin–orbit coupling, as our own script fitted them to its levels and r²SCAN's", "program": "The DFT code and BoltzTraP2 26.3.1", "known_error": "In our only tests with gaps over 1 eV in r²SCAN, on three oxides and TiCoSb, whose gaps reach 2.2 eV, it fell short of all 14 measured coefficients, typically by a third."}, "notes": ["BoltzTraP2 interpolated the bands from 335 k-points that symmetry leaves distinct, and misses further points near the edges by about 1 meV.", "Each mass is that of one parabolic band with as many electrons and the same conductivity or Seebeck coefficient.", "While one sign of carrier conducts, the coefficient depends on how the relaxation time changes with energy, and not on its length. The second set of values has scattering in proportion to the density of states, which in doped crystals missed measurements by more, nearly always falling short, and sometimes had the wrong sign.", "Doping only moves the Fermi level in the static crystal's bands, which is crude at 10²¹ per cm³. Phonon drag and polarons are left out, and whether the crystal can be so doped or so heated isn't calculated.", "The remaining notes are on the crystal's structure and ground state.", "The gap of a halide in r²SCAN+rVV10 is typically 25 to 35% too narrow, by our tests."], "caution": "Some of these results are doubtful; see the notes after them.", "structure": {"cell": {"a": 5.267, "b": 7.444, "c": 4.997}, "sites": [["Zr", "4a", 0.0247, 0.1815, 0], ["O", "4a", 0.1449, 0.0388, 0.3427], ["F", "4a", 0.1831, 0.3361, 0.6978], ["F", "4a", 0.2063, 0.7037, 0.7941]], "relaxed_in": "r²SCAN+rVV10", "starting_structure": "a calculated one from the Open Quantum Materials Database"}, "values": {"net_doping_per_cm3": [1e+18, 1e+19, 1e+20, 1e+21], "seebeck_coefficient_microvolt_per_K": {"300 K": [-760, -562, -364, -171], "600 K": [-820, -621, -423, -225], "900 K": [-849, -650, -452, -253]}, "seebeck_coefficient_with_scattering_by_density_of_states_microvolt_per_K": {"300 K": [-713, -515, -320, -147], "600 K": [-802, -604, -406, -213], "900 K": [-838, -640, -441, -244]}, "seebeck_coefficient_by_axis_microvolt_per_K": {"a": {"300 K": [-789, -590, -393, -201], "600 K": [-852, -654, -455, -257], "900 K": [-882, -684, -485, -286]}, "b": {"300 K": [-702, -504, -305, -104], "600 K": [-753, -555, -356, -156], "900 K": [-787, -588, -390, -191]}, "c": {"300 K": [-759, -561, -363, -169], "600 K": [-815, -616, -418, -219], "900 K": [-841, -642, -444, -244]}}, "conductivity_over_relaxation_time_1e18_per_ohm_m_s": {"300 K": [0.0079, 0.079, 0.79, 7.4], "600 K": [0.0064, 0.064, 0.64, 6.1], "900 K": [0.0054, 0.054, 0.54, 5.2]}, "conductivity_over_relaxation_time_by_axis_1e18_per_ohm_m_s": {"a": {"300 K": [0.0038, 0.038, 0.38, 3.9], "600 K": [0.0039, 0.039, 0.39, 4.0], "900 K": [0.0039, 0.039, 0.39, 3.9]}, "b": {"300 K": [0.0017, 0.017, 0.17, 1.2], "600 K": [0.00083, 0.0083, 0.082, 0.68], "900 K": [0.00052, 0.0052, 0.051, 0.45]}, "c": {"300 K": [0.018, 0.18, 1.8, 17], "600 K": [0.015, 0.14, 1.4, 14], "900 K": [0.012, 0.12, 1.2, 11]}}, "fermi_level_above_the_conduction_band_bottom_eV": {"300 K": [-0.17, -0.11, -0.04, 0.02], "600 K": [-0.39, -0.27, -0.15, -0.02], "900 K": [-0.62, -0.44, -0.26, -0.08]}, "conductivity_mass_in_electron_masses": {"300 K": [3.6, 3.6, 3.6, 3.8], "600 K": [4.4, 4.4, 4.4, 4.6], "900 K": [5.2, 5.2, 5.2, 5.4]}, "seebeck_mass_in_electron_masses": {"300 K": [7.9, 7.9, 7.9, 7.4], "600 K": [6.3, 6.3, 6.2, 6.0], "900 K": [5.2, 5.2, 5.2, 5.0]}, "highest_power_factor_over_relaxation_time_1e10_W_per_m_K2_s": {"300 K": 22, "600 K": 31, "900 K": 33}, "doping_at_that_power_factor_per_cm3": {"300 K": 1e+21, "600 K": 1e+21, "900 K": 1e+21}, "seebeck_coefficient_at_that_power_factor_microvolt_per_K": {"300 K": -174, "600 K": -225, "900 K": -253}, "gap_of_these_bands_eV": 5.94}, "ground_state": {"method": "r²SCAN+rVV10", "program": "dft", "energy_above_hull_meV_per_atom": 52, "magnetic_order": "none"}, "notes_on_the_results": {"notes": ["The bands are r²SCAN's, corrected by a fit to HSE06's own levels at 40 k-points. Near the edges the fit misses a point that is left out of it by about 2 meV, on average.", "The bands have a gap of 5.94 eV, against a gap of 4.76 eV in r²SCAN with spin–orbit coupling.", "Within 0.3 eV of their bottom, the conduction bands have minima at a point near k = (0.19, 0, 0.37) (2 valleys, in one spin–orbit branch), at a point near k = (0.14, 0, 0.37) (2 valleys, in one spin–orbit branch, 0.01 eV higher), at the zone-boundary point k = (0, 0.5, 0) (one valley, 0.10 eV higher), at a point near k = (0.5, 0, 0.35) (2 valleys, 0.18 eV higher) and further off at other points. Here k is in the reciprocal axes of the conventional cell. Valleys with a barrier of under 15 meV between them count as one. Where the coupling parts the spins, a valley that is named for a point may lie beside it.", "The values without an axis are for grains of all orientations side by side. It can conduct under 5% as well along b as it does at best, so the coefficient there is of little use.", "The highest power factor is sought among the dopings of 10¹⁷ to 10²¹ per cm³ that give the coefficient the carriers' own sign, and leave the Fermi level within 0.5 eV of the gap. At 600 and 900 K it is still rising at one of those limits."]}, "run_times": {"this_property": ["r²SCAN single point, 2 runs (16 atoms): 9 s (75 k-points) and 27 s (200 k-points) on 4 vCPUs (AMD EPYC).", "r²SCAN single point with band energies (16 atoms, 75 k-points, bands at 91 k-points): 11 s on 16 vCPUs (AMD EPYC).", "r²SCAN single point with band energies, 2 runs (16 atoms, 75 k-points): 12 s (bands at 17 k-points) and 18 s (bands at 21 k-points) on 4 vCPUs (AMD EPYC).", "r²SCAN+SOC single point with band energies, 7 runs (16 atoms, 75 k-points): from 12 s (bands at 10 k-points) to 78 s (bands at 101 k-points) on 16 vCPUs, summing to 4.1 min.", "Gaussian-process model of a hybrid's correction to the bands, 3 runs: 3 to 4 s each on 4 vCPUs (Intel Xeon), summing to 10 s.", "HSE06+SOC single point with band energies, 2 runs (16 atoms, 24 k-points, light settings): 2.9 min (bands at 18 k-points) and 4.6 min (bands at 12 k-points) on 16 vCPUs.", "BoltzTraP2, band interpolation and Boltzmann transport (16 atoms, 24 bands, 335 irreducible k-points): 8 s on 4 vCPUs (Intel Xeon).", "BoltzTraP2, band interpolation and search for valleys (16 atoms, 24 bands, 335 irreducible k-points): 3 s on 4 vCPUs (Intel Xeon).", "Together these used 3.2 vCPU-hours."]}}